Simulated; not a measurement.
{"formula": "K2RuCl6", "space_group": "C2/m", "property": "altermagnetism and spin splitting", "method": {"name": "r²SCAN+rVV10", "program": "dft", "known_error": "Its classing of a given order agreed with a second analysis for all 137 antiferromagnets in our tests, so it is as sure as the calculated order and structure."}, "notes": ["These values belong to the calculated collinear order, which may well not be the real one, and another order would have others.", "The remaining notes are on the crystal's structure and ground state.", "Without a U, the gap in r²SCAN+rVV10 of a compound with moments on an open d shell can be several times too narrow.", "r²SCAN+rVV10 can choose the wrong magnetic order, or give one to a crystal that really has none."], "caution": "The crystal's structure or ground state is in some doubt; see the notes after the results.", "structure": {"cell": {"a": 11.552, "b": 6.974, "c": 11.492, "beta": 104.25}, "sites": [["K", "4i", 0.1192, 0, 0.3707], ["K", "4i", 0.3785, 0, 0.1277], ["Ru", "4i", 0.2512, 0, 0.7492], ["Cl", "4i", 0.1099, 0, 0.8598], ["Cl", "4i", 0.3929, 0, 0.6398], ["Cl", "8j", 0.1411, 0.2623, 0.1239], ["Cl", "8j", 0.1429, 0.2375, 0.623]], "relaxed_in": "r²SCAN+rVV10", "starting_structure": "a calculated one from the Materials Project"}, "values": {"is_altermagnet": false, "largest_spin_moment_within_a_sphere_μB": 1.32}, "ground_state": {"method": "r²SCAN+rVV10", "program": "dft", "energy_above_hull_meV_per_atom": 0, "magnetic_order": "antiferromagnetic"}, "notes_on_the_results": {"notes": ["In the calculated order, spins are opposed in all of the Ru–Ru pairs at 6.70 Å and in 2/3 at 6.75 Å. The real crystal's pattern can be another.", "It isn't an altermagnet, since a translation takes one spin's atoms to the other's, which makes the two spins' bands the same at every k-point. None of the orders that were searched is one.", "The remaining notes are on the crystal's structure and ground state.", "The crystal's relaxation began in space group Fm-3m with 9 atoms in the primitive cell, and didn't keep that symmetry.", "The ground state leaves out spin–orbit coupling, which is strong on Ru, and can change or remove the moments, and with them the order and any gap."]}}